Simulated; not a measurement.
{"formula": "TaNb4Mn5", "space_group": "P4/mmm", "property": "optical response and colour of a metal", "method": {"name": "r²SCAN", "program": "dft", "known_error": "In our tests on 21 metals, its reflectance near 633 nm missed the measured one by 4 percentage points in the median, but by 19 to 28 in copper, TiN and AuAl₂, and in an earlier test by 38 in VN."}, "notes": ["The spectrum is that of independent particles, without local fields or spin–orbit coupling. The free electrons' damping isn't calculated, but taken as 0.1 eV. The transitions between bands are smeared by 0.1 eV, and their lifetimes, which would smooth peaks and dips, are left out.", "A reflectance is a flat surface's at normal incidence, and the colour is that of its mirror reflection in daylight. They and ε are means over polarisations. The film is free-standing and has that mean ε, and the sunlight is AM1.5G. The sphere is far smaller than the wavelength, and a value for a range is a mean over photon energy.", "The lowest plasmon is taken as the first energy at which ε₁ rises through zero with an ε₂ under 2, or under 5 if that zero is sharp. The strongest peak of energy loss can lie far higher. Over 8 eV ε₁ often grazes zero, so the plasmon can be many eV wide, and another zero could have counted. Its energy hasn't been tested against measurement."], "values": {"unscreened_plasma_energy_of_free_electrons_eV": 4.87, "least_unscreened_plasma_energy_over_polarisations_eV": 4.57, "polarisation_of_plasmon_and_onset": "none, as they are those of the mean ε", "lowest_plasmon_eV": 10.98, "interband_onset_eV": null, "reflectance_percent": {"450 nm": 62, "550 nm": 63, "633 nm": 62, "650 nm": 61}, "permittivity_at_633_nm": {"ε1": 21, "ε2": 45}, "interband_ε2": {"0.5 eV": 4.5, "0.75 eV": 2.9, "1 eV": 13, "1.25 eV": 25, "1.5 eV": 35, "2 eV": 46, "3 eV": 29, "5 eV": 19}, "colour_CIELAB": {"L*": 84, "a*": -1, "b*": 1, "C*": 1}, "sunlight_absorbed_by_an_opaque_piece_percent": 41, "daylight_through_a_10_nm_film_percent": 9, "width_of_hyperbolic_range_eV": 0.0, "absorption_of_a_small_sphere_in_water_um2_per_um3": {"400 to 700 nm": 6.9, "700 to 1350 nm": 2.1}, "mean_interband_ε2_from_800_to_2500_nm": 16}, "structure": {"cell": {"a": 3.05, "c": 15.257}, "sites": [["Ta", "1a", 0, 0, 0], ["Nb", "2g", 0, 0, 0.1998], ["Nb", "2g", 0, 0, 0.3999], ["Mn", "1d", 0.5, 0.5, 0.5], ["Mn", "2h", 0.5, 0.5, 0.0997], ["Mn", "2h", 0.5, 0.5, 0.2999]], "relaxed_in": "r²SCAN", "starting_structure": "a calculated one from the Alexandria database"}, "ground_state": {"method": "r²SCAN", "program": "dft", "energy_above_hull_meV_per_atom": 50, "magnetic_order": "none"}, "notes_on_the_results": {"notes": ["The free electrons' plasma energy is 4.87 eV (5.0 across c and 4.6 along c). The mean ε₁ first rises through zero at 0.75 eV, but with an ε₂ of 8.4 that is too damped to count as a plasmon. The lowest zero that is sharp, or has little loss, is the plasmon at 10.98 eV.", "Up to 8 eV, the mean ε₂ of the transitions between bands has a local peak of 47 at 2.1 eV. It is already over 1 at 0.3 eV, the lowest energy that is looked at, so no onset is given. A clear window, in which it stays under 1 just above the plasmon, is looked for only where the plasmon lies under 5 eV.", "Between 0.5 and 5 eV, a small sphere of it in water absorbs with its most prominent peak at 0.73 eV, where its cross-section for each volume is 9.2 μm² per μm³ and ε is −4.6 + 8.3i for the polarisation that absorbs most. By 5 eV that cross-section has risen further, to 26. The sphere's plasmon needs ε₁ near −3.5 and a small ε₂."]}, "run_times": {"this_property": ["r²SCAN single point with independent-particle optics (10 atoms, 392 k-points, 167 bands, k·p interpolation between the k-points): 2.6 min on 4 vCPUs (AMD EPYC)."]}}